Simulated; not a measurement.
{"formula": "La4IrSn2", "space_group": "C2/m", "property": "relaxed structure and formation energy", "method": {"name": "r²SCAN", "program": "dft", "known_error": "On alloys and other crystals with few anions or none in our tests, it missed measured formation enthalpies by 0.05 eV per atom and volumes by 1.5% on average. Its competing phases and elements may have used any of our builds. Put on one zero, their energies agreed within 0.13 meV per atom in nine of ten, but about one magnetic run in fifty ended in another state."}, "notes": ["A learned potential took the relaxation's first steps, and DFT finished it. No distortion of lower symmetry was looked for, except any that an order of spins or orbitals brings, so the crystal may be unstable against one.", "The values with spin–orbit coupling rest on a further run, with no atom moved. All the others leave it out.", "The hull is built from a list of measured and predicted phases of these elements, in the same method. Most of those were relaxed by a learned potential and then loosely by DFT, which in a few left the potential's cell as it was.", "In our tests the cohesive energies of 22 transition metals missed by 0.4 eV per atom on average, and a compound carries its elements' errors in proportion.", "The states at the Fermi level are averaged over about 0.1 eV.", "A label such as La1 counts that element's sites, in the structure's order.", "The formation energy is relative to double hcp La, fcc Ir and grey Sn.", "Our list of phases has no other structure of this formula, so none was compared.", "r²SCAN puts grey tin, the reference for Sn, about 0.1 eV per atom too far below white tin, the metal (against the real difference in Mehl et al., arXiv:2010.07168). So a metal's formation energy can be about 0.1 eV too high for each Sn atom, as our fit to measured intermetallics also finds, with a wide scatter. That changes its energy above the hull only where elemental Sn is a competing phase."], "structure": {"cell": {"a": 11.928, "b": 4.78, "c": 8.912, "beta": 120.32}, "sites": [["La", "4i", 0.0729, 0, 0.3451], ["La", "4i", 0.3252, 0, 0.9413], ["Ir", "2a", 0, 0, 0], ["Sn", "4i", 0.3622, 0, 0.3498]], "relaxed_in": "r²SCAN", "before_relaxation": {"source": "a calculated one from the Alexandria database", "space_group": "C2/m", "cell": {"a": 11.932, "b": 4.755, "c": 9.002, "beta": 121}, "sites": [["La", "4i", 0.0742, 0, 0.3486], ["La", "4i", 0.3264, 0, 0.9397], ["Ir", "2a", 0, 0, 0], ["Sn", "4i", 0.3612, 0, 0.3469]]}}, "values": {"formation_energy_eV_per_atom": -0.845, "energy_above_hull_meV_per_atom": 38, "cohesive_energy_eV_per_atom": 5.04, "band_gap_eV": 0.0, "states_at_fermi_level_per_eV_per_atom": 0.95, "unenhanced_sommerfeld_coefficient_mJ_per_K2_per_mol_of_atoms": 2.25, "density_g_per_cm3": 7.46, "volume_Å3_per_atom": 31.33, "magnetic_order": "none", "formation_energy_with_spin_orbit_eV_per_atom": -0.84, "band_gap_with_spin_orbit_eV": 0.0, "states_at_fermi_level_with_spin_orbit_per_eV_per_atom": 0.95, "dimensions_of_bonding": 3, "is_polar": false, "nearest_neighbours_Å": {"La–Ir": 2.74, "Sn–Sn": 3.01}, "neighbours": {"La1": "1 Ir at 2.74 Å, 5 Sn (2 at 3.40, 1 at 3.43 and 2 at 3.48 Å) and 1 La at 3.94 Å", "La2": "2 Ir at 3.04 Å (104° apart), 3 Sn (2 at 3.40 and 1 at 3.44 Å) and 3 La (2 at 3.45 and 1 at 3.75 Å)", "Ir": "6 La (2 at 2.74 and 4 at 3.04 Å) [octahedron, uneven bonds, angles 76 to 104°]", "Sn": "1 Sn at 3.01 Å and 8 La at 3.40 to 3.48 Å"}, "shortest_distances_of_other_pairs_Å": {"Ir–Sn": 3.85}, "lowest_mixture_of_other_formulas": [{"formula": "La4Sn3", "space_group": "I-43d", "share_of_atoms": 0.5, "formation_energy_eV_per_atom": -0.931, "structure_is_by_analogy": true}, {"formula": "La3IrSn", "space_group": "Pnma", "share_of_atoms": 0.357, "formation_energy_eV_per_atom": -0.85, "structure_is_by_analogy": true}, {"formula": "LaIr", "space_group": "P6_3/mmc", "share_of_atoms": 0.143, "formation_energy_eV_per_atom": -0.8, "structure_is_from": "Alexandria"}], "energy_above_that_mixture_meV_per_atom": 38}, "notes_on_the_results": {"notes": ["The relaxed crystal is itself among the listed phases, one from Alexandria.", "No lower state came from starting with parallel or opposed spins. The first, coarse run had moments, which died in the relaxation."]}, "run_times": {"relaxation_and_ground_state": ["The learned potential PET-MAD, first guess at the structure, which DFT may not use (7 atoms): 11 s on 4 vCPUs (AMD EPYC).", "r²SCAN single point, 12 runs (7 atoms): from 12 s (180 k-points, light settings) to 59 s (180 k-points, spin-polarised, light settings) on 4 vCPUs (AMD EPYC), summing to 6.6 min.", "r²SCAN single point, 6 runs: from 11 s (7 atoms, 450 k-points) to 36 s (14 atoms, 96 k-points, spin-polarised, light settings) on 16 vCPUs (AMD EPYC), summing to 2.3 min.", "r²SCAN relaxation, 2 runs (7 atoms, 192 k-points, spin-polarised, 6 steps): 31 to 36 s each on 16 vCPUs (AMD EPYC).", "r²SCAN single point with band energies (7 atoms, 240 k-points, bands at 290 k-points): 15 s on 16 vCPUs (AMD EPYC).", "r²SCAN single point with density of states (7 atoms, 100 k-points, 800-point k-mesh for the density of states): 12 s on 16 vCPUs (AMD EPYC).", "r²SCAN+SOC single point with density of states (7 atoms, 100 k-points, 800-point k-mesh for the density of states): 36 s on 16 vCPUs (AMD EPYC).", "Together these used 98 vCPU-minutes."]}}